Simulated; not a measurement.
{"formula": "PtSi64", "space_group": "P-43m", "property": "relaxed structure and formation energy", "method": {"name": "r²SCAN", "program": "dft", "known_error": "On alloys and other crystals with few anions or none in our tests, it missed measured formation enthalpies by 0.05 eV per atom and volumes by 1.5% on average. Its competing phases and elements may have used one too. Put on one zero, their energies agreed within 0.13 meV per atom in nine of ten, but about one magnetic run in fifty ended in another state."}, "notes": ["A learned potential took the relaxation's first steps, and DFT finished it. No distortion of lower symmetry was looked for, except any that an order of spins or orbitals brings, so the crystal may be unstable against one.", "The values with spin–orbit coupling rest on a further run, with no atom moved. All the others leave it out.", "The hull is built from a list of measured and predicted phases of these elements, in the same method. Most of those were relaxed by a learned potential and then loosely by DFT, which in a few left the potential's cell as it was.", "In our tests the cohesive energies of 22 transition metals missed by 0.4 eV per atom on average, and a compound carries its elements' errors in proportion.", "A label such as Si1 counts that element's sites, in the structure's order.", "The formation energy is relative to fcc Pt and diamond Si.", "Our list of phases has no other structure of this formula, so none was compared.", "In an intermetallic compound, boride, carbide or silicide of a transition metal, the gap in r²SCAN can be too wide as well as too narrow."], "caution": "Some of these results are doubtful; see the notes after them.", "structure": {"cell": {"a": 10.911}, "sites": [["Pt", "1a", 0, 0, 0], ["Si", "4e", 0.1305, 0.1305, 0.1305], ["Si", "4e", 0.2537, 0.2537, 0.2537], ["Si", "4e", 0.625, 0.625, 0.625], ["Si", "4e", 0.7499, 0.7499, 0.7499], ["Si", "6f", 0.2517, 0, 0], ["Si", "6g", 0.2501, 0.5, 0.5], ["Si", "12h", 0.2498, 0.5, 0], ["Si", "12i", 0.1254, 0.1254, 0.625], ["Si", "12i", 0.3758, 0.3758, 0.1245]], "relaxed_in": "r²SCAN", "before_relaxation": {"source": "a calculated one from the Open Quantum Materials Database", "space_group": "P-43m", "cell": {"a": 10.954}, "sites": [["Pt", "1a", 0, 0, 0], ["Si", "4e", 0.1311, 0.1311, 0.1311], ["Si", "4e", 0.2542, 0.2542, 0.2542], ["Si", "4e", 0.625, 0.625, 0.625], ["Si", "4e", 0.7499, 0.7499, 0.7499], ["Si", "6f", 0.2513, 0, 0], ["Si", "6g", 0.2502, 0.5, 0.5], ["Si", "12h", 0.2497, 0.5, 0], ["Si", "12i", 0.1253, 0.1253, 0.6252], ["Si", "12i", 0.376, 0.376, 0.1244]]}}, "values": {"formation_energy_eV_per_atom": 0.021, "energy_above_hull_meV_per_atom": 43, "cohesive_energy_eV_per_atom": 4.66, "band_gap_eV": 0.32, "density_g_per_cm3": 2.55, "volume_Å3_per_atom": 19.98, "magnetic_order": "none", "formation_energy_with_spin_orbit_eV_per_atom": 0.023, "band_gap_with_spin_orbit_eV": 0.3, "dimensions_of_bonding": 3, "is_polar": false, "nearest_neighbours_Å": {"Si–Si": 2.33, "Pt–Si": 2.47}, "neighbours": {"Pt": "10 Si (4 at 2.47 and 6 at 2.75 Å)", "Si1 and Si5": "4 Si at 2.33 to 2.41 Å and 1 Pt at 2.47 to 2.75 Å", "Si2, Si3, Si4, Si6, Si7, Si8 and Si9": "4 Si at 2.33 to 2.36 Å [tetrahedron]"}, "lowest_mixture_of_other_formulas": [{"formula": "Si", "share_of_atoms": 0.969}, {"formula": "PtSi", "space_group": "Pnma", "share_of_atoms": 0.031, "formation_energy_eV_per_atom": -0.69, "structure_is_from": "the Materials Project"}], "energy_above_that_mixture_meV_per_atom": 43}, "notes_on_the_results": {"notes": ["No moments survive from a start with parallel spins.", "Whether the band gap is direct is left open, since the calculated cell is nearly 32 copies of a smaller one, whose bands it folds together.", "Its band edges weren't searched for again with spin–orbit coupling, so its gap with that may be too wide. Spin–orbit coupling changes the gap little, and narrows the direct gaps little on average, so the bands are taken not to be inverted by it."]}, "run_times": {"relaxation_and_ground_state": ["The learned potential PET-MAD, first guess at the structure, which DFT may not use (65 atoms): 14 s on 4 vCPUs (AMD EPYC).", "r²SCAN single point, 3 runs (65 atoms): from 13 s (3×3×3 k-mesh) to 51 s (32 k-points) on 16 vCPUs, summing to 97 s.", "r²SCAN relaxation (65 atoms, 3×3×3 k-mesh, 4 steps): 20 s on 16 vCPUs (AMD EPYC).", "r²SCAN single point with band energies, 2 runs (65 atoms, 3×3×3 k-mesh): 38 s (bands at 20 k-points) and 46 s (bands at 26 k-points) on 16 vCPUs (AMD EPYC).", "r²SCAN+SOC single point with band energies (65 atoms, 3×3×3 k-mesh, bands at 7 k-points): 91 s on 16 vCPUs (AMD EPYC).", "Together these used 79 vCPU-minutes."]}}